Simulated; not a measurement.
{"formula": "NaEu(SO4)2", "space_group": "P2_1/m", "property": "band gap", "method": {"name": "HSE06, without phonons or spin–orbit coupling", "program": "dft", "known_error": "We have no test on trivalent europium, whose empty 4f level may set the gap, and in our tests on three chalcogenides of divalent europium, whose gaps start from 4f levels, HSE06 was 1 to 1.5 eV narrower than the measured gap."}, "notes": ["The least direct gap is taken within one spin.", "HSE06 with spin–orbit coupling isn't set up here for magnets.", "Spin–orbit coupling, which is left out, splits a partly filled f shell, and may change this gap markedly.", "Coordinates of k are in the reciprocal axes of the conventional cell.", "The remaining notes are on the crystal's structure and ground state.", "r²SCAN puts Eu's filled 4f levels too high, which narrows the gap of a compound of divalent Eu or closes it, and its volume can be 5% too small. It also binds trivalent Eu too weakly, by about 0.6 eV for each Eu atom beyond its usual error, in our test against measurement.", "r²SCAN can choose the wrong magnetic order, or give one to a crystal that really has none."], "caution": "The crystal's structure or ground state is in some doubt; see the notes after the results.", "structure": {"cell": {"a": 4.73, "b": 7.016, "c": 9.519, "beta": 96.96}, "sites": [["Na", "2e", 0.1439, 0.25, 0.3359], ["Eu", "2e", 0.1502, 0.25, 0.8172], ["S", "2e", 0.6437, 0.25, 0.0734], ["S", "2e", 0.6667, 0.25, 0.5794], ["O", "2e", 0.3318, 0.25, 0.0734], ["O", "2e", 0.3653, 0.25, 0.608], ["O", "2e", 0.6776, 0.25, 0.4279], ["O", "2e", 0.6938, 0.25, 0.9205], ["O", "4f", 0.1832, 0.5826, 0.3489], ["O", "4f", 0.2252, 0.5801, 0.8557]], "relaxed_in": "r²SCAN", "starting_structure": "a guess, made by putting other elements into another crystal's structure, and relaxing or resizing it with learned potentials"}, "values": {"band_gap_eV": 2.57, "gap_type": "indirect", "valence_top_at": "zone-boundary point k = (0.5, 0, 0)", "conduction_bottom_at": "zone-boundary point k = (0, 0, 0.5)", "least_direct_gap_eV": 2.61, "least_direct_gap_at": "zone-boundary point k = (0.5, 0, 0)", "band_gap_with_spin_orbit_eV": null}, "ground_state": {"method": "r²SCAN", "program": "dft", "energy_above_hull_meV_per_atom": 0, "band_gap_eV": 0.41, "magnetic_order": "ferromagnetic", "kind_of_order_is_decided_in_this_method": false}, "notes_on_the_results": {"notes": ["Both edges belong to the majority spin.", "The remaining notes are on the crystal's structure and ground state.", "Its Eu has a moment of about 6 μB, which marks it as trivalent, or nearly so. The real trivalent ion has no moment in its ground state, since its orbital moment, which is left out here, cancels its spin. r²SCAN also puts its one empty majority-spin 4f level at or just above the Fermi level, which closes any real gap or makes it far too narrow.", "The magnetic order is undecided, since the lowest states are too close to rank with confidence.", "A distortion to a lower symmetry shifts atoms by up to 0.04 Å, which is averaged out in the structure that is given."]}, "run_times": {"this_property": ["HSE06 single point with band energies (24 atoms, 30 k-points, bands at 10 k-points, spin-polarised): 2.2 min on 16 vCPUs (Intel Xeon)."]}}